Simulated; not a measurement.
{"formula": "Cu3ZnTe4", "space_group": "P-43m", "property": "orbital make-up of the electronic states", "method": {"name": "r²SCAN, with Löwdin's projections of the states", "program": "our DFT code", "known_error": "In our tests on 61 crystals, our DFT code and VASP agreed within 0.05 eV on a centre and 1 point on a share nine times in ten, but another choice of orbitals often changes a share by 10 to 60% of itself, and typically moves a centre by 0.1 eV, or by 0.3 for an early metal's d and 0.7 for a metal's p."}, "notes": ["Our DFT code projects the states on free atoms' orbitals, made orthogonal by Löwdin's method, and our own script averages over energy, so counts and shares are approximate.", "A shell's centre is the mean energy of the middle 80% of its filled states, over all its element's atoms, and its marks are the means around their 10% and 90% points. Its count includes its share of the bonds, so a formally empty shell has one too.", "In our tests against measurement (in arXiv:1505.05245 and arXiv:2007.11150), r²SCAN put the d states of Zn and Cd 1.6 to 3.2 eV too high.", "Energies are from the Fermi level, and states are counted down to −12 eV, or −17 for Zn 3d, Te 5s and Te 5p. A shell may have gaps between its marks, so its centre is a mean and needn't be a level. Weight in a distant band can pull a mark far out, and the centre too.", "Densities of states are of both spins, and are converged to about 5%, except beside narrow peaks and in dips. Those at the Fermi level are averaged over about 0.1 eV, so beside a steep edge they take in its tail.", "The rest of the states lies in shells that aren't named, such as most elements' outer s, or in no orbital, as between the atoms. Most metals' empty p shells aren't projected on, so their neighbours' counts and shares take in part of that weight.", "These states are calculated without spin–orbit coupling, which would split Te 5p."], "structure": {"cell": {"a": 5.772}, "sites": [["Cu", "3c", 0, 0.5, 0.5], ["Zn", "1b", 0.5, 0.5, 0.5], ["Te", "4e", 0.2302, 0.2302, 0.2302]], "relaxed_in": "r²SCAN", "starting_structure": "a calculated one from the Alexandria database"}, "values": {"filled_shells": {"Cu 3d": {"electrons_per_atom": 9.7, "centre_eV": -2.74, "lower_mark_eV": -3.7, "upper_mark_eV": -1.5}, "Zn 3d": {"electrons_per_atom": 10.0, "centre_eV": -7.3, "lower_mark_eV": -7.4, "upper_mark_eV": -7.2}, "Te 5s": {"electrons_per_atom": 1.9, "centre_eV": -11.23, "lower_mark_eV": -12.0, "upper_mark_eV": -6.7}, "Te 5p": {"electrons_per_atom": 4.6, "centre_eV": -2.75, "lower_mark_eV": -5.0, "upper_mark_eV": -0.5}}, "states_at_the_fermi_level_per_eV_per_atom": 0.55, "mean_states_per_eV_per_atom_in_ranges_from_the_fermi_level": {"−1.5 to 0 eV": 0.79, "−0.3 to 0 eV": 0.69, "0 to 0.3 eV": 0.42, "0 to 1.5 eV": 0.25}, "shares_at_the_fermi_level_percent": {"Te 5p": 72, "Cu 3d": 22, "Te 5s": 1, "the rest": 5}, "states_at_the_fermi_level_per_eV_per_atom_of_its_element": {"Cu 3d": 0.32, "Zn 3d": 0.019, "Te 5s": 0.008, "Te 5p": 0.79}}, "ground_state": {"method": "r²SCAN", "program": "our DFT code", "energy_above_hull_meV_per_atom": 83, "magnetic_order": "none"}, "notes_on_the_results": {"notes": ["Within 1.5 eV of the Fermi level the density of states, per eV and atom and averaged over about 0.1 eV, is highest (1.05) at the lower end of that range. Within 1.5 eV of the Fermi level it is lowest (0.000) at the upper end of that range."]}, "run_times": {"this_property": ["Our DFT code, r²SCAN single point with density of states (8 atoms, 6×6×6 k-mesh, 12×12×12 k-mesh for the density of states): 85 s on 4 vCPUs (Intel Xeon)."]}}